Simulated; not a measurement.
{"formula": "Hf2ON2", "space_group": "I4/mmm", "property": "thermal expansion", "method": {"name": "the quasi-harmonic approximation to first order (Grüneisen's relation), by finite displacements in r²SCAN", "program": "The DFT code for the forces and stresses, with our own scripts for the phonons and their sums", "known_error": "In our test of r²SCAN on 31 insulators without moments, mostly simple and all bonded in three dimensions, the mean coefficient near 300 K was typically 9% from the measured one, and nine in ten were within 20%, while the seven whose axes were compared, all uniaxial, were typically 1 × 10⁻⁶/K off along an axis and 4 at worst, which a crystal that expands more may exceed."}, "notes": ["The phonons are frozen waves at 9 special wavevectors, in supercells of up to 20 atoms, with the crystal pulled and pushed by up to 0.8%.", "The modes and the stiffness are kept as at 0 K, so above 300 K a real crystal's coefficient usually rises further than these do.", "The full quasi-harmonic approximation, which lets the crystal soften as it swells and here, as a simplification, takes each frequency as a straight line in the strain, tends to overshoot in insulators.", "The listed modes are at the volume of 0 K, and their Grüneisen parameters are for pressure from all sides. A single mode's is less sure than a group's, above all at a low frequency.", "Left out are defects, melting and other changes of phase, and any anharmonicity beyond the modes' shift with strain.", "A mean coefficient is over the directions, and at one temperature unless a range is named. The bulk moduli are Reuss's bound. Those at 0 and 300 K are the static lattice's at those temperatures' volumes, so they have only the softening that comes from swelling. The modes are grouped by frequency, and their Grüneisen parameters are weighted by heat capacity. Those, the thermal pressures and any compliances are at the volume of 0 K with zero-point motion, and the mean coefficient is the thermal pressure over three times the modulus there.", "Wavevectors q are in the reciprocal axes of the conventional cell.", "The values leave out spin–orbit coupling.", "The remaining notes are on the crystal's structure and ground state.", "The gap in r²SCAN is typically 20 to 30% too narrow, by our tests."], "structure": {"cell": {"a": 3.991, "c": 10.852}, "sites": [["Hf", "4e", 0, 0, 0.179], ["O", "2a", 0, 0, 0], ["N", "4d", 0, 0.5, 0.25]], "relaxed_in": "r²SCAN", "starting_structure": "a calculated one from the Open Quantum Materials Database"}, "values": {"mean_linear_expansion_at_300_K_1e-6_per_K": 0.9, "expansion_by_axis_at_300_K_1e-6_per_K": {"a": 2.8, "b": 2.8, "c": -2.9}, "thermal_pressure_by_axis_at_300_K_MPa_per_K": {"a": 0.61, "b": 0.61, "c": -0.07}, "compliances_at_0_K_per_TPa": {"S11 + S12": 4.35, "S13": -2.05, "S33": 5.57}, "mean_linear_expansion_by_temperature_1e-6_per_K": {"100 K": -0.6, "200 K": 0.1, "300 K": 0.9, "400 K": 1.4, "500 K": 1.7, "700 K": 2.1, "1000 K": 2.3, "1300 K": 2.4}, "mean_linear_expansion_from_300_to_1000_K_1e-6_per_K": 1.9, "fully_quasi_harmonic_expansion_at_300_K_1e-6_per_K": 0.9, "mean_gruneisen_parameter_at_300_K": 0.25, "mean_frequency_by_third_of_the_modes_cm-1": {"lowest": 128, "middle": 297, "highest": 675}, "gruneisen_parameter_by_third_of_the_modes": {"lowest": -0.6, "middle": 0.4, "highest": 1.7}, "part_of_mean_expansion_by_third_of_the_modes_1e-6_per_K": {"lowest": -0.9, "middle": 0.6, "highest": 1.3}, "thermal_pressure_at_300_K_MPa_per_K": 0.45, "zero_point_swelling_percent_of_volume": 0.43, "volume_at_300_K_Å3_per_atom": 17.36, "density_at_300_K_g_per_cm3": 7.67, "static_bulk_modulus_GPa": 167, "bulk_modulus_at_0_K_GPa": 165, "bulk_modulus_at_300_K_GPa": 165, "heat_capacity_at_constant_pressure_at_300_K_J_per_K_mol_atoms": 18.8, "specific_heat_at_300_K_J_per_g_K": 0.234, "calculated_wavevectors": [{"at": "q = (0, 0, 1/2)", "percent_of_zone": 6.2, "modes_as_cm-1_and_gruneisen_parameter": [[25, -3.6], [25, -3.6], [90, 1.1], [149, -0.3], [149, -0.3], [201, -1.9], [201, -1.9], [238, 1.18], [384, 0.93], [435, 2.86], [435, 2.86], [565, 0.85], [665, 1.61], [665, 1.61], [946, 1.37]]}, {"at": "q = (1/4, 0, 1/4)", "percent_of_zone": 12.5, "modes_as_cm-1_and_gruneisen_parameter": [[44, -2.8], [77, 0.5], [101, 0.2], [156, 0.4], [185, 0.73], [191, -2.87], [222, -1.42], [252, 1.23], [386, 0.9], [484, 0.94], [493, 2.37], [643, 1.67], [657, 1.76], [716, 1.39], [834, 1.51]]}, {"at": "q = (1/4, 0, 3/4)", "percent_of_zone": 12.5, "modes_as_cm-1_and_gruneisen_parameter": [[78, -1.1], [88, -0.1], [136, -0.2], [146, 0.3], [159, 0.4], [203, -2.13], [216, 0.88], [234, -0.49], [374, 0.98], [493, 2.37], [507, 0.9], [596, 1.97], [643, 1.68], [706, 1.44], [883, 1.42]]}, {"at": "q = (1/2, 0, 0)", "percent_of_zone": 12.5, "modes_as_cm-1_and_gruneisen_parameter": [[84, -1.1], [115, 0.3], [127, -0.9], [137, 0.7], [194, -2.96], [209, 1.5], [230, 0.18], [256, 0.3], [411, 0.87], [434, 0.77], [582, 1.89], [582, 1.89], [659, 1.82], [733, 1.35], [838, 1.47]]}, {"at": "q = (1/4, 1/4, 1/2)", "percent_of_zone": 12.5, "modes_as_cm-1_and_gruneisen_parameter": [[77, -1.4], [82, -1.2], [144, 1.0], [167, 0.5], [177, -1.02], [220, -1.04], [232, -0.25], [241, 0.91], [317, 1.49], [456, 0.81], [501, 2.02], [602, 1.78], [669, 1.85], [752, 1.36], [853, 1.42]]}, {"at": "q = (1/4, 1/4, 0)", "percent_of_zone": 6.2, "modes_as_cm-1_and_gruneisen_parameter": [[59, -3.8], [64, -1.5], [144, -0.2], [157, 1.7], [198, -2.25], [213, 1.16], [231, -1.48], [257, 1.13], [319, 1.44], [442, 0.86], [503, 2.0], [602, 1.79], [691, 1.78], [767, 1.3], [823, 1.5]]}, {"at": "q = (1/4, 1/4, 1)", "percent_of_zone": 6.2, "modes_as_cm-1_and_gruneisen_parameter": [[96, -0.2], [112, -0.7], [125, 0.2], [162, -1.1], [200, 1.1], [205, 1.5], [214, -1.62], [244, -0.56], [314, 1.57], [468, 0.77], [500, 2.05], [603, 1.79], [649, 1.91], [749, 1.37], [870, 1.4]]}, {"at": "q = (1/2, 1/4, 1/4)", "percent_of_zone": 25.0, "modes_as_cm-1_and_gruneisen_parameter": [[86, -2.4], [108, -0.3], [138, 1.4], [172, -0.62], [198, -1.27], [219, 0.69], [242, 0.69], [259, 0.13], [370, 0.8], [384, 0.71], [543, 2.0], [545, 1.99], [688, 1.86], [776, 1.31], [847, 1.4]]}, {"at": "q = (1/2, 1/2, 1/2)", "percent_of_zone": 6.2, "modes_as_cm-1_and_gruneisen_parameter": [[111, -0.2], [111, -0.2], [142, 0.3], [188, -0.74], [188, -0.74], [244, 1.02], [262, 0.59], [262, 0.59], [341, 0.36], [341, 0.36], [516, 2.16], [518, 2.15], [700, 1.89], [800, 1.28], [854, 1.34]]}]}, "ground_state": {"method": "r²SCAN", "program": "dft", "energy_above_hull_meV_per_atom": 46, "magnetic_order": "none"}, "notes_on_the_results": {"notes": ["As a check, a set that samples the zone more coarsely (2 special wavevectors, in supercells of up to 20 atoms) gives a mean coefficient of 0.8 × 10⁻⁶/K and a mean Grüneisen parameter of 0.23, both at 300 K. Along an axis the two sets' coefficients differ by up to 0.1 × 10⁻⁶/K. Both sets were chosen by the learned potentials PET-OMAD and PET-MAD, which give −0.4 and −0.3 × 10⁻⁶/K for the mean coefficient at 300 K, on structures that the potentials relaxed and DFT didn't.", "In the coarser set of wavevectors, the Grüneisen parameters of the groups of modes differ by up to 0.14, and their mean frequencies by up to 2%.", "Modes with a negative Grüneisen parameter, which stiffen as the crystal swells, take 1.7 × 10⁻⁶/K from the mean coefficient, which is 65% of what the rest adds. In the coarser set that share is 69%. They lie at 134 cm⁻¹ on average, with 58% of their kinetic energy on Hf.", "In DFT the crystal has no imaginary mode at the wavevectors that were calculated for these numbers, near the volume that zero-point motion gives it. It is stable throughout the zone in the learned potentials PET-OMAD, PET-MAD and PET-OMat, on structures that the potentials relaxed and DFT didn't.", "A separate calculation of its harmonic spectrum, by frozen waves, found no imaginary mode at its own wavevectors.", "The remaining notes are on the crystal's structure and ground state.", "The crystal's relaxation began in space group C2/m with 5 atoms in the primitive cell, and ended within 0.03 Å of the higher symmetry of space group I4/mmm.", "The crystal lies 46 meV per atom above another structure of this formula, one from the Materials Project in space group P1."]}, "run_times": {"this_property": ["The learned potential PET-OMAD, relaxation, and quasi-harmonic phonons in supercells (5-atom unit cell): 1.8 min on 4 vCPUs (AMD EPYC).", "The learned potential PET-MAD, relaxation, and quasi-harmonic phonons in supercells (5-atom unit cell): 53 s on 4 vCPUs (Intel Xeon).", "The learned potential PET-OMat, relaxation, and quasi-harmonic phonons in supercells (5-atom unit cell): 52 s on 4 vCPUs (AMD EPYC).", "r²SCAN single point, 12 runs (5 atoms, 243 k-points): 5 to 7 s each on 4 vCPUs, summing to 73 s.", "r²SCAN single point, 144 runs (20 atoms): from 12 s (70 k-points) to 38 s (80 k-points) on 16 vCPUs, summing to 47 min.", "Together these used 13 vCPU-hours."]}}